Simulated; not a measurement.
{"formula": "Ca2Pt2Zn", "space_group": "C2/c", "property": "Bader charges", "method": {"name": "r²SCAN, with Bader's analysis of the density", "program": "our DFT code", "known_error": "In our tests on over 100 crystals, our DFT code's and VASP's mean charges of an element differed by 0.01 e in the median, and by about 0.3 e at most, in perchlorates, where our DFT code's match a calculation with all the electrons."}, "notes": ["A Bader charge is not an oxidation state: in a salt it's usually smaller, and in an alloy it also counts how the atoms share the space.", "Our own script averages the atoms' charges, and gives any maximum of the density on a bond between two like atoms of a non-metal or metalloid to those atoms.", "Electrons between the atoms, as in an electride, count as an atom's unless the density has a maximum there.", "The values leave out spin–orbit coupling."], "caution": "The crystal's structure or ground state is in some doubt; see the notes after the results.", "structure": {"cell": {"a": 9.855, "b": 5.582, "c": 7.882, "beta": 103.63}, "sites": [["Ca", "8f", 0.1495, 0.1392, 0.1489], ["Pt", "8f", 0.132, 0.3623, 0.5077], ["Zn", "4e", 0, 0.6195, 0.25]], "relaxed_in": "r²SCAN", "starting_structure": "a calculated one from the Alexandria database"}, "values": {"mean_charges_e": {"Ca": 1.38, "Pt": -1.41, "Zn": 0.05}, "mean_basin_volumes_Å3": {"Ca": 14.0, "Pt": 29.3, "Zn": 18.8}}, "ground_state": {"method": "r²SCAN", "program": "our DFT code", "energy_above_hull_meV_per_atom": 8, "magnetic_order": "none"}, "notes_on_the_results": {"notes": ["The remaining notes are on the crystal's structure and ground state.", "The crystal lies 8 meV per atom above another structure of this formula, one built by analogy with a form of Ca₂MgPt₂, in space group Immm."]}, "run_times": {"this_property": ["Our DFT code, r²SCAN single point with Bader charges (10 atoms, 400 k-points): 13 s on 16 vCPUs (AMD EPYC)."]}}